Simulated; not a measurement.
{"molecule": "NiCl2(NHMe2)", "what": "The cross section and rate for the ionisation of dichloro(dimethylamine)nickel by electrons, with its polarisability, in the gas", "formula": "C2H7Cl2NNi", "ligands": {"NHMe2": "dimethylamine"}, "about": "Each species is calculated as one molecule in vacuum, in its lowest form found. Molecules are chosen to fill series, and some have never been made.", "series": ["The ions of MCl2(NHMe2), in the gas", "The ions of NiCl2L (L neutral), in the gas"], "method": {"structure": "The lowest form found of the neutral, a triplet, from starts that the learned potential OrbMol-v2 proposed. It was relaxed in ωB97X-D3(BJ), in PySCF.", "cross_section": "The binary-encounter-Bethe (BEB) model of Kim and Rudd (Phys. Rev. A 50, 3954), a formula with no fitted constant, on the binding and kinetic energies of Hartree–Fock orbitals from PySCF 2.15.1. Those are in def2-TZVP. The level with the largest share (77%) of the orbital that ωB97X-D3(BJ)'s ion lacks is moved to ωB97M-V's vertical ionisation energy, as is any that lies above that, and the others keep Hartree–Fock's energies, which are often too deep. The rates depend strongly on those levels, so they're rougher than the peak. It's the total over all the ions that a collision gives, but leaves out excitation followed by autoionisation. Orbitals of like energies are listed together. Atoms beyond Ne have that basis uncontracted, and SBKJC core potentials, after Huo and Kim (Chem. Phys. Lett. 319, 576). Ionisation from those cores is left out.", "on_G₀W₀'s_levels": "The same sum, on ωB97X-D3(BJ)'s orbitals in that basis, with their binding energies from PySCF's G₀W₀ (density-fitted, by analytic continuation), and with no level moved. Each estimates a band of the photoelectron spectrum, without spin–orbit coupling, though beyond about 20 eV a real band often breaks up into satellites. Levels that DFT puts deeper than 40 eV only keep DFT's energies, and are marked so. A level's make-up is Löwdin's, in the free atoms' orbitals. Each spin has levels of its own, which only roughly stand for the ion's multiplets.", "dipole_and_polarisability": "ωB97M-V without its VV10 term, in PySCF, with all electrons in x2c-TZVPPall and diffuse functions. The polarisability is the electronic part alone, from the dipole in small static fields."}, "checks_against_measurements": ["On 1 measured peak cross section of a transition metal's compound, BEB on Hartree–Fock's levels is off by 0.30 Å² (2.0%), but that is too few to judge. BEB on G₀W₀'s levels is off by 9.7%.", "The rates, and the cross sections away from the peak, aren't checked.", "On 23 measured first photoelectron bands of transition metals' compounds (mostly closed shells), G₀W₀ is off by a mean of 0.25 eV (2.6%) and at most 0.7 eV, which passes the limit of 5% that was set beforehand. Their deeper levels aren't checked.", "On 16 measured polarisabilities (of hydrides, halides, three metallocenes and OsO4), ωB97M-V is off by a mean of 0.31 Å³ (3.6%), which passes the limit of 6% that was set beforehand, as do its trends. It had no case like this one, so this counts as unchecked."], "doubts": ["Some of these results are doubtful; see the notes after them."], "vertical_ionisation_energy_eV": {"ωB97M-V": 9.86, "PBE0-D3(BJ)": 9.52, "r²SCAN-D4": 9.0, "B2GP-PLYP-D3(BJ)": 9.93, "CCSD(T)": 9.82}, "Hartree–Fock_orbitals_[binding_eV,kinetic_eV,electrons]": [[11.3, 35.3, 1], [11.3, 43.9, 1, "moved to the ionisation energy"], [11.5, 30.0, 2], [11.7, 26.0, 1], [11.8, 22.8, 3], [12.3, 32.5, 1], [12.5, 27.2, 2], [12.6, 41.3, 1], [13.5, 42.5, 1], [13.8, 36.1, 1], [15.3, 34.0, 4], [16.0, 29.5, 2], [17.0, 144.4, 1], [17.5, 44.8, 1], [18.0, 125.5, 1], [18.0, 208.7, 2], [18.4, 41.6, 1], [18.5, 32.5, 1], [19.3, 98.8, 1], [19.8, 47.9, 1], [19.8, 232.7, 2], [20.4, 181.0, 1], [21.5, 247.5, 1], [21.7, 215.3, 1], [24.8, 39.9, 2], [27.1, 37.3, 2], [28.1, 15.9, 3], [28.4, 20.7, 1], [34.6, 47.3, 2], [86.9, 125.7, 3], [94.0, 127.6, 3], [133.5, 66.2, 1], [139.5, 66.9, 1], [307.2, 435.9, 4], [425.2, 601.9, 2]], "BEB_cross_section_Å²": {"10 eV": 0.0076, "12 eV": 0.26, "15 eV": 1.99, "20 eV": 5.39, "30 eV": 10.5, "50 eV": 15.0, "70 eV": 16.1, "100 eV": 15.9, "200 eV": 13.0, "500 eV": 7.91, "1000 eV": 4.89}, "its_peak": {"eV": 78, "Å²": 16.2}, "BEB_rate_coefficient_for_Maxwellian_electrons_m³_per_s": {"kT = 2 eV": {"value": 2.8e-16, "with_the_methods'_highest_and_lowest_ionisation_energies": [2.7e-16, 3.2e-16]}, "kT = 3 eV": {"value": 2.6e-15, "with_the_methods'_highest_and_lowest_ionisation_energies": [2.6e-15, 2.8e-15]}, "kT = 5 eV": {"value": 1.9e-14, "with_the_methods'_highest_and_lowest_ionisation_energies": [1.9e-14, 2e-14]}, "kT = 10 eV": {"value": 1e-13, "with_the_methods'_highest_and_lowest_ionisation_energies": [1e-13, 1.1e-13]}}, "on_G₀W₀'s_levels": {"G₀W₀_levels_[binding_eV,kinetic_eV,electrons,make-up]": [[10.1, 77.1, 1, "53% Cl 3p, 23% N 2p"], [10.2, 68.9, 1, "84% Cl 3p"], [10.5, 53.0, 1, "90% Cl 3p"], [10.7, 41.8, 1, "95% Cl 3p"], [10.9, 26.8, 1, "96% Cl 3p"], [11.1, 30.8, 1, "93% Cl 3p"], [11.1, 34.4, 1, "89% Cl 3p"], [11.2, 24.5, 1, "98% Cl 3p"], [11.2, 125.0, 1, "46% Ni 3d, 39% Cl 3p"], [11.5, 32.8, 2, "84% Cl 3p"], [11.6, 230.7, 1, "96% Ni 3d"], [11.8, 29.6, 1, "95% Cl 3p"], [12.0, 60.3, 1, "45% N 2p, 20% H 1s"], [12.4, 82.3, 1, "26% Cl 3p, 22% Ni 3d"], [12.7, 177.4, 1, "74% Ni 3d"], [13.1, 227.6, 1, "91% Ni 3d"], [13.5, 115.6, 1, "45% Ni 3d, 35% Cl 3p"], [13.8, 201.0, 1, "81% Ni 3d"], [14.2, 87.9, 1, "28% C 2p, 28% H 1s"], [14.3, 146.8, 1, "57% Ni 3d"], [14.5, 33.6, 1, "54% C 2p, 34% H 1s"], [14.5, 40.3, 1, "52% C 2p, 34% H 1s"], [14.5, 52.0, 1, "37% C 2p, 30% H 1s"], [14.6, 224.9, 1, "92% Ni 3d"], [14.8, 178.0, 1, "71% Ni 3d"], [15.2, 29.1, 1, "60% C 2p, 36% H 1s"], [15.2, 39.4, 1, "57% C 2p, 35% H 1s"], [16.5, 40.1, 2, "44% C 2p, 31% N 2p"], [17.1, 29.3, 1, "46% C 2p, 26% N 2p"], [17.2, 44.2, 1, "40% C 2p, 29% N 2p"], [18.3, 35.7, 2, "36% N 2p, 32% C 2p"], [22.4, 39.2, 2, "35% H 1s, 28% C 2s"], [23.7, 15.8, 3, "95% Cl 3s"], [23.9, 17.1, 1, "88% Cl 3s"], [24.3, 38.5, 2, "48% C 2s, 30% H 1s"], [30.0, 48.3, 2, "48% N 2s"], [75.1, 125.4, 3, "100% Ni 3p", "DFT's"], [78.0, 126.6, 3, "100% Ni 3p", "DFT's"], [116.1, 66.0, 1, "99% Ni 3s", "DFT's"], [118.8, 66.4, 1, "99% Ni 3s", "DFT's"], [281.2, 435.5, 4, "99% C 1s", "DFT's"], [394.2, 601.4, 2, "100% N 1s", "DFT's"]], "BEB_cross_section_Å²": {"12 eV": 0.544, "15 eV": 2.49, "20 eV": 6.19, "30 eV": 11.7, "50 eV": 16.6, "70 eV": 17.9, "100 eV": 17.8, "200 eV": 14.8, "500 eV": 9.09, "1000 eV": 5.64}, "its_peak": {"eV": 81, "Å²": 18.0}, "BEB_rate_coefficient_for_Maxwellian_electrons_m³_per_s": {"kT = 2 eV": 3.7e-16, "kT = 3 eV": 3.2e-15, "kT = 5 eV": 2.2e-14, "kT = 10 eV": 1.2e-13}, "agreement": "Its first level, at 10.06 eV, is 2% above ωB97M-V's vertical ionisation energy without its spin–orbit shift. Its peak is 11% above that on Hartree–Fock's levels, and its rate at kT = 3 eV is 24% above theirs."}, "in_ωB97M-V": {"dipole_moment_D": 5.41, "mean_polarisability_Å³": 13.5}, "atoms_in_ωB97X-D3(BJ)_Å": "Ni 0.000 0.000 0.000; Cl -0.068 -0.011 -2.138; Cl -0.685 -0.192 2.020; C 2.226 1.867 -0.125; N 1.925 0.518 0.383; C 2.857 -0.501 -0.130; H 1.533 2.590 0.328; H 2.082 1.874 -1.213; H 3.263 2.162 0.111; H 1.963 0.524 1.400; H 2.615 -1.475 0.319; H 2.735 -0.574 -1.219; H 3.903 -0.242 0.106", "notes_on_the_results": {"doubts": ["In ωB97M-V, NiCl2(NHMe2)⁺ at the neutral's structure is a mixture of spins (⟨S²⟩ is 1.10, against 0.75 for a pure doublet), and no energy is corrected for that."]}, "run_times": ["ωB97X-D3(BJ) relaxations of a neutral species, with its vibrations, and its single points in four functionals and with spin–orbit coupling, and its ions at that structure, its Hartree–Fock orbitals and its dipole in small fields, in PySCF (13 atoms): 1,474 s on 8 vCPUs (AMD EPYC).", "ωB97X-D3(BJ) single points of a neutral and its cation, with the neutral's Hartree–Fock orbitals and G0W0 levels, in PySCF (13 atoms): 217 s on 4 vCPUs (Intel Xeon)."]}